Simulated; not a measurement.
{"formula": "Ti6PdPt", "space_group": "Pm-3", "property": "orbital make-up of the electronic states", "method": {"name": "r²SCAN, with Löwdin's projections of the states", "program": "our DFT code", "known_error": "In our tests on 61 crystals, our DFT code and VASP agreed within 0.05 eV on a centre and 1 point on a share nine times in ten, but another choice of orbitals often changes a share by 10 to 60% of itself, and typically moves a centre by 0.1 eV, or by 0.3 for an early metal's d and 0.7 for a metal's p."}, "notes": ["Our DFT code projects the states on free atoms' orbitals, made orthogonal by Löwdin's method, and our own script averages over energy, so counts and shares are approximate.", "A shell's centre is the mean energy of the middle 80% of its filled states, over all its element's atoms, and its marks are the means around their 10% and 90% points. Its count includes its share of the bonds, so a formally empty shell has one too.", "Energies are from the Fermi level, and states are counted down to −12 eV, or −17 for Ti 3d. A shell may have gaps between its marks, so its centre is a mean and needn't be a level. Weight in a distant band can pull a mark far out, and the centre too.", "Densities of states are of both spins, and are converged to about 5%, except beside narrow peaks and in dips. Those at the Fermi level are averaged over about 0.1 eV, so beside a steep edge they take in its tail.", "The rest of the states lies in shells that aren't named, such as most elements' outer s, or in no orbital, as between the atoms. Most metals' empty p shells aren't projected on, so their neighbours' counts and shares take in part of that weight.", "These states are calculated without spin–orbit coupling, which would split Pt 5d."], "caution": "The crystal's structure or ground state is in some doubt; see the notes after the results.", "values": {"filled_shells": {"Ti 3d": {"electrons_per_atom": 2.9, "centre_eV": -1.38, "lower_mark_eV": -4.2, "upper_mark_eV": -0.3}, "Pd 4d": {"electrons_per_atom": 9.1, "centre_eV": -3.94, "lower_mark_eV": -4.5, "upper_mark_eV": -3.0}, "Pt 5d": {"electrons_per_atom": 8.8, "centre_eV": -4.16, "lower_mark_eV": -4.6, "upper_mark_eV": -2.9}}, "states_at_the_fermi_level_per_eV_per_atom": 0.79, "mean_states_per_eV_per_atom_in_ranges_from_the_fermi_level": {"−1.5 to 0 eV": 1.29, "−0.3 to 0 eV": 0.75, "0 to 0.3 eV": 0.92, "0 to 1.5 eV": 1.15}, "shares_at_the_fermi_level_percent": {"Ti 3d": 81, "Pt 5d": 2, "Pd 4d": 2, "the rest": 14}, "states_at_the_fermi_level_per_eV_per_atom_of_its_element": {"Ti 3d": 0.85, "Pd 4d": 0.15, "Pt 5d": 0.16}}, "structure": {"cell": {"a": 5.044}, "sites": [["Ti", "6f", 0.2507, 0, 0.5], ["Pd", "1a", 0, 0, 0], ["Pt", "1b", 0.5, 0.5, 0.5]], "relaxed_in": "r²SCAN", "starting_structure": "a calculated one from the Open Quantum Materials Database"}, "ground_state": {"method": "r²SCAN", "program": "our DFT code", "energy_above_hull_meV_per_atom": 2, "magnetic_order": "ferrimagnetic", "kind_of_order_is_decided_in_this_method": false}, "notes_on_the_results": {"notes": ["Within 1.5 eV of the Fermi level the density of states, per eV and atom and averaged over about 0.1 eV, is highest (1.90) at −0.85 eV. It stays above half of that from −1.28 to −0.28 eV. Within 1.5 eV of the Fermi level it is lowest (0.51) at the lower end of that range.", "The remaining notes are on the crystal's structure and ground state.", "The magnetic order is undecided, since the lowest states are too close to rank with confidence. DFT often gives a metal weak moments that the real one lacks, so this one's may not be real."]}, "run_times": {"this_property": ["Our DFT code, r²SCAN single point with density of states (8 atoms, 7×7×7 k-mesh, 13×13×13 k-mesh for the density of states, spin-polarised): 44 s on 16 vCPUs (AMD EPYC)."]}}